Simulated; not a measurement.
{"formula": "Na4MnSbO6", "space_group": "P1", "property": "Mössbauer parameters", "of": {"nucleus": "121Sb"}, "method": {"name": "r²SCAN", "program": "dft", "known_error": "In our tests its isomer shifts missed 16 measured ones by 0.5 mm/s on average, and its quadrupole couplings missed 83 measured ones of various elements, three of them Sb's, by 10% in the median."}, "notes": ["The parameters are for atoms at rest. Velocities are for the γ ray of 37.13 keV. They are calculated without the U, on the structure and in the magnetic order that r²SCAN+U gave. The coupling is eQVzz, for the ground level's tabulated quadrupole moment Q of −543 mb (Stone, IAEA, INDC(NDS)-0833, 2021).", "The hyperfine field rests on the calculated magnetic order, leaves out its orbital and dipolar parts, and isn't given as a value. At Sb in Pd₂MnSb it was 15% too large (Phys. Rev. C 13, OSTI 7362589).", "The isomer shift is against InSb, from the density at the nucleus by a straight line that is fitted to the measured shifts of 16 sites. In our tests that line put InSb itself at +0.47 mm/s, and not at zero. How well it ranks similar crystals hasn't been tested.", "Spin–orbit coupling is left out, which can move the gradients at and beside Sb. In our tests it moved some heavy elements' by next to nothing, and Bi's in Bi₂Se₃ by over half.", "The gradients are those of the magnetic state, whose order, uneven filling of the orbitals or slight distortion can give a site a gradient or an asymmetry that the structure's symmetry forbids.", "The remaining notes are on the crystal's structure and ground state.", "In our tests on oxides, the gap in r²SCAN with a U missed measured ones by 0.5 eV on average, and was about as often too wide as too narrow.", "r²SCAN+U can choose the wrong magnetic order, or give one to a crystal that really has none."], "caution": "The crystal's structure or ground state is in some doubt; see the notes after the results.", "values": {"sites": {"Sb": {"isomer_shift_mm_per_s": 7.36, "quadrupole_coupling_mm_per_s": -2.99, "Vzz_1e21_V_per_m2": 6.82, "asymmetry": 0.3, "Vzz_axis": "towards a neighbouring O", "contact_hyperfine_field_T": null}}}, "structure": {"cell": {"a": 5.379, "b": 5.383, "c": 5.673, "alpha": 71.73, "beta": 80.33, "gamma": 61.81}, "sites": [["Na", "1a", 0, 0, 0], ["Na", "1a", 0.0079, 0.4928, 0.4991], ["Na", "1a", 0.3116, 0.8399, 0.5039], ["Na", "1a", 0.6786, 0.1569, 0.4914], ["Mn", "1a", 0.3388, 0.3355, 0.9994], ["Sb", "1a", 0.6709, 0.6727, 0.9985], ["O", "1a", -0.0001, 0.3085, 0.1943], ["O", "1a", 0.3745, 0.5546, 0.2025], ["O", "1a", 0.3755, 0.0673, 0.8034], ["O", "1a", 0.6253, 0.444, 0.7968], ["O", "1a", 0.649, 0.8948, 0.2243], ["O", "1a", 0.9732, 0.729, 0.7734]], "relaxed_in": "r²SCAN+U (U = 1.7 eV on Mn)", "starting_structure": "a guess, made by putting other elements into another crystal's structure, and relaxing or resizing it with learned potentials"}, "ground_state": {"method": "r²SCAN+U", "program": "dft", "energy_above_hull_meV_per_atom": 6, "magnetic_order": "ferromagnetic", "kind_of_order_is_decided_in_this_method": false}, "notes_on_the_results": {"notes": ["At Sb the calculation gives a contact hyperfine field of +20.2 T, counted as positive along the crystal's net spin moment.", "By Löwdin's projections, Sb's valence shell holds 1.03 s and 1.86 p electrons, of which the p orbital along the axis of Vzz holds 0.62 electrons, and the two across it 0.62 each on average. These counts move charge from anions to cations, so they compare only between sites with like neighbours, and to about 0.03 electron. In our tests an imbalance of under 0.2 electron followed the gradient poorly. In a few test crystals an s electron was worth about −19 mm/s of shift, and a p electron +1.", "The remaining notes are on the crystal's structure and ground state.", "The magnetic order is undecided, since the lowest states are too close to rank with confidence.", "The gap depends on the order: in r²SCAN+U and on the same k-points, another state, with opposed spins and no net moment, has a gap that is 0.18 eV wider.", "The electrons with a U may settle in several states, and this is the lowest that a search found in this cell."]}, "run_times": {"this_property": ["r²SCAN single point (12 atoms, 80 k-points, spin-polarised): 69 s on 4 vCPUs (Intel Xeon).", "r²SCAN single point, 2 runs (12 atoms, 294 k-points, spin-polarised): 45 to 61 s each on 16 vCPUs.", "r²SCAN single point with electric field gradients (12 atoms, 294 k-points, spin-polarised): 65 s on 16 vCPUs (Intel Xeon).", "Together these used 50 vCPU-minutes."]}}